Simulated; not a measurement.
{"fragment": "CCHCHCHC", "formula": "C5H3", "covered_by": "Al*, 12 in the cell, or 13.2 a nm²", "face": "CoAl(110)", "about": "Part of a network of reactions for the thermal atomic layer deposition of CoAl on itself. The slab was cut from the crystal at rev-vdW-DF2's lattice (a = 2.839 Å), and is 6.2 Å thick, with its lowest 50% of atoms held and Al and Co outermost. It's the face that NiAl and RhAl have lowest in rev-vdW-DF2, and its surface energy is 5% above that of CoAl's own lowest, (210), at the middle of the film's range of chemical potentials. In rev-vdW-DF2's tests of this slab with Cl, CO and an adatom, a finer k-mesh than the energies' moved an energy of adsorption by up to 0.02 eV (0.8%), a wider cell (where the site was the same) by 0.006 eV (0.3%), and more held layers by 0.04 eV (1.9%), where the percentages are of those energies' mean size. The clean slab has no moment in rev-vdW-DF2, but r²SCAN+rVV10 has a magnetic state that is 41 meV an atom lower, which isn't used.", "method": "Plane-wave PAW DFT in our DFT code. rev-vdW-DF2 made the structures and vibrations, from starts that learned potentials proposed, and r²SCAN+rVV10, optB88-vdW and RPBE are single points on those structures. optB88-vdW is close kin to rev-vdW-DF2, so their agreement shows little. RPBE has no dispersion, so it binds large fragments too weakly, to the slab and to each other. A star marks what is adsorbed. Energies are electronic, with no zero-point energy unless they say so. PET-MAD ran with D3 dispersion. The slab is Al32Co32, with its lowest 32 atoms held, in a cell of 0.91 nm² by 25 Å, with a dipole correction. Its k-mesh is 2×2 shifted for structures and 3×3 shifted for energies, which are extrapolated from a Gaussian smearing of 0.2 eV. Each energy had a search for lower electronic states. rev-vdW-DF2's also tested for a magnet, and the other methods have spin only where it found one. In a bond or a structure the slab's atoms are marked (s) and the layer's (l), and z is from the slab's highest atom under the layer alone. Atoms count as bonded within 1.22 times the sum of their covalent radii plus 0.1 Å, and hollows of different stacking aren't told apart. Wavenumbers are with the slab held still, so by the reduced mass the stretch of a bond to one of its atoms is too low, by up to about half where that atom is much the lighter. The layer is held still too, so the stretch of a heavy atom's bond to one of its light atoms can be several times too low. The layer serves as the surface. Its atoms stay near their places in the lowest arrangement found in which all touch the slab, and none of the slab's moves by over about 1.8 Å. Each energy is taken against that layer alone. Whatever the equation names is added to the whole layer. Whether such a layer would form, or last at a process's temperature, isn't tested here.", "the_layer_alone_in_rev-vdW-DF2": {"copies_by_their_bonds": {"Al to 2 Al and 2 Co": 4, "Al to 1 Al and 2 Co": 4, "Al to 2 Al and 1 Co": 2, "Al to 2 Al": 2}, "contacts_of_bonding_length_between_copies": {"Al–Al": 30}}, "known_errors": ["Against 9 binding energies of H, O and small molecules on Ru, Rh and Ir, derived from measurements, the mean absolute error was 0.33 eV (29% of the mean size) in rev-vdW-DF2, 0.49 (43%) in r²SCAN+rVV10, 0.33 (29%) in optB88-vdW and 0.29 (25%) in RPBE. In rev-vdW-DF2, all of them were too strong. RPBE's error is mostly that of NH₃ and two alkanes, which it binds too weakly or not at all. In rev-vdW-DF2, 7 differences between them of over 0.2 eV (0.61 on average) were 25% off, and 100% had the right sign. So rev-vdW-DF2 missed our pass mark (0.2 eV and 25%, with differences under 50% off and 85% right in sign). Trends between faces are barely tested. No measured case had a halogen, a precursor or a large ligand, or was on Mo or a compound.", "That check is of clean faces. Among spectators only two values were checked, water's binding among O on Ru and CO's barrier to burning among O on Rh (with 0.44 of a layer, against the measured 0.5), and the mean absolute error was 0.18 eV (20% of the mean size) in rev-vdW-DF2, 0.33 (37%) in r²SCAN+rVV10, 0.18 (21%) in optB88-vdW and 0.27 (30%) in RPBE. These are too few for a pass.", "A lower arrangement may exist. A fragment that is no step's reactant has seldom had such a start.", "Of 161 random states and tops on covered faces, a search twice as long from another seed found one lower by over 0.1 eV for 29 (18%), by 1.12 eV at most, and only a higher one for 25. It found one for 1 of the 2 that had none.", "In 14 random cases with no spin in the narrower cells, VASP's r²SCAN+rVV10 gave the saddles' heights over their two ends within 0.008 eV of this program's on average (1.0% of their mean size), and 0.04 eV at worst."], "search": "The learned potential PET-MAD relaxed 112 starts, and then 96 changes to the lowest. Another learned potential relaxed the lowest again, with more starts. DFT relaxed 5 of the proposed structures.", "reaction": "5 CH4(g) → CCHCHCHC* + 8.5 H2(g)", "its_energy_eV": {"covered": {"rev-vdW-DF2": 5.93, "r²SCAN+rVV10": 6.77, "optB88-vdW": 5.71, "RPBE": 7.3, "range": "1.59 eV, 25% of their mean size (1.06 eV without RPBE)", "signs": "agree"}, "clean": {"rev-vdW-DF2": 4.7, "r²SCAN+rVV10": 5.3, "optB88-vdW": 4.74, "RPBE": 6.06}}, "rise_from_the_clean_face_eV": {"rev-vdW-DF2": 1.23, "r²SCAN+rVV10": 1.46, "optB88-vdW": 0.97, "RPBE": 1.24, "range": "0.49 eV, 40% of their mean size (0.49 eV without RPBE)", "signs": "agree"}, "in_rev-vdW-DF2": {"bonded": "C to 3 Al (×2)", "bonded_on_the_clean_face": "C to 2 Al and 2 Co (×2)", "bonds_to_the_slab_Å": {"C1–Al(l)": [1.97, 2.04, 2.04], "C8–Al(l)": [2.01, 2.03, 2.03]}, "own_bonds_Å": {"C1–C2": 1.42, "C2–H3": 1.1, "C2–C4": 1.4, "C4–H5": 1.09, "C4–C6": 1.41, "C6–H7": 1.1, "C6–C8": 1.41}, "bader_charge_e": -3.63, "bader_charges_e": {"C1": -1.83, "C2": -0.02, "H3": 0.03, "C4": -0.04, "H5": 0.01, "C6": -0.01, "H7": 0.02, "C8": -1.79}, "work_function_eV": {"the_layer_alone": 4.51, "with_it": 4.2}, "wavenumbers_cm-1": "94 163 203 306 365 389 404 434 500 575 741 845 887 931 977 1113 1212 1227 1328 1438 1451 2959 2968 3069", "structure_Å": "C1 0.00 0.00 3.12; C2 0.24 -0.14 4.52; H3 -0.06 0.70 5.16; C4 0.77 -1.25 5.21; H5 0.80 -1.17 6.30; C6 1.13 -2.48 4.65; H7 1.27 -3.30 5.37; C8 1.28 -2.77 3.27; Al(l) -0.12 -1.80 2.16; Al(l) -1.22 0.93 1.88; Al(l) 1.63 0.80 2.19; Al(l) 1.09 -4.48 2.23; Al(l) 2.71 -1.95 2.08"}, "notes_on_the_results": {"doubts": ["CCHCHCHC* on the clean face has a moment, but r²SCAN+rVV10 would make the whole slab a magnet. So that method ran without spin, and its energy includes rev-vdW-DF2's change with spin, of -0.00 eV."]}, "run_times": ["a search for a fragment's layers with the learned potential PET-MAD (84 atoms): 1,540 s on 16 vCPUs (AMD EPYC).", "anneals by molecular dynamics, and relaxations with a learned potential, and not DFT (76 atoms): 123 s on one shared H100.", "relaxations with a learned potential, and not DFT, 2 runs (76 to 84 atoms): 1 to 23 s each on one shared H100.", "rev-vdW-DF2 relaxation of a slab in our DFT code, 10 runs (76 to 84 atoms): 41 to 142 s each on 16 vCPUs (AMD EPYC, Intel Xeon).", "rev-vdW-DF2 single point on a slab in our DFT code, with a search for lower electronic states, 4 runs (76 to 84 atoms): 16 to 435 s each on 16 vCPUs (AMD EPYC).", "a search for a fragment's poses with the learned potential PET-MAD (84 atoms): 801 s on 16 vCPUs (Intel Xeon).", "r²SCAN+rVV10 single point on a slab in our DFT code, with a search for lower electronic states, 2 runs (76 to 84 atoms): 100 to 220 s each on 16 vCPUs (AMD EPYC, Intel Xeon).", "optB88-vdW single point on a slab in our DFT code, with a search for lower electronic states, 2 runs (76 to 84 atoms): 23 to 28 s each on 16 vCPUs (AMD EPYC).", "RPBE single point on a slab in our DFT code, with a search for lower electronic states, 2 runs (76 to 84 atoms): 25 to 26 s each on 16 vCPUs (AMD EPYC).", "rev-vdW-DF2 force constants of an adsorbate by finite differences in our DFT code, 2 runs (84 atoms): 280 to 414 s each on 16 vCPUs (AMD EPYC, Intel Xeon)."]}